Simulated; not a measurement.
{"formula": "VPt9Ga2", "space_group": "P4/mmm", "property": "magnetic moments under pressure", "method": {"name": "r²SCAN, from cells of slightly less and more volume with the shape and atoms relaxed, at 0 K", "program": "dft", "known_error": "In our tests of r²SCAN on three strongly magnetic metals, the net moment's fall with pressure was within 12% of the measured one in two of them, but three times too small in YFe₂, and in 29 crystals whose d ln m/d ln V was 1 or more, another meta-GGA found no magnetic order in half, and typically differed by a factor of two in the rest."}, "notes": ["The values leave out spin–orbit coupling.", "The remaining notes are on the crystal's structure and ground state.", "r²SCAN can give a metal moments that are too large, or that the real one lacks, and can choose the wrong order."], "caution": "The crystal's structure or ground state is in some doubt; see the notes after the results.", "values": {"log_moment_slope_with_log_volume": 1.92, "hydrostatic_bulk_modulus_GPa": 243}, "structure": {"cell": {"a": 3.903, "c": 11.713}, "sites": [["V", "1a", 0, 0, 0], ["Pt", "1c", 0.5, 0.5, 0], ["Pt", "2e", 0, 0.5, 0.5], ["Pt", "2h", 0.5, 0.5, 0.3317], ["Pt", "4i", 0, 0.5, 0.1629], ["Ga", "2g", 0, 0, 0.3362]], "relaxed_in": "r²SCAN", "starting_structure": "a calculated one, made by putting other elements into a structure from the Materials Project or the Crystallography Open Database and relaxing it with the learned potential PET-OMat"}, "ground_state": {"method": "r²SCAN", "program": "dft", "energy_above_hull_meV_per_atom": 0, "magnetic_order": "ferromagnetic", "kind_of_order_is_decided_in_this_method": false}, "notes_on_the_results": {"notes": ["With 2% less and more volume (steps of 0.02 in ln V), and the shape and atoms relaxed, in the same magnetic order, the pressure changes by +5.13 and −4.60 GPa, which is a bulk modulus of 243 GPa. Each 1% of volume changes a by 0.33% and c by 0.34%.", "The integral of the spin density's size, which is 0.16 μB per atom, changes by −3.73% when squeezed and by +3.95% when stretched, so d ln m/d ln V is 1.92. The net moment changes by −0.007 and +0.005 μB per formula unit.", "The remaining notes are on the crystal's structure and ground state.", "The magnetic order is undecided, since the lowest states are too close to rank with confidence."]}, "run_times": {"this_property": ["r²SCAN relaxation in a fixed cell, 5 runs (12 atoms, 486 k-points, spin-polarised): from 19 s (1 step) to 63 s (4 steps) on 16 vCPUs, summing to 3.7 min."]}}